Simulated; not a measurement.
{"material": "Ir6Sn5B2", "space_group": "P-62m (189)", "method": "Plane-wave PAW DFT in our DFT code, on a perfect, fully ordered crystal, which may really be disordered, or stable only at another pressure or temperature. The main method, r²SCAN, relaxed it at 0 K within its space group, and searched its primitive cell for a lower electronic or magnetic state. Its Fermi surface is in r²SCAN, PBEsol, LAK (the meta-GGA of Lebeda, Aschebrock and Kümmel), HSE06 and r²SCAN with spin–orbit coupling, all from that structure and any moments, with no further search. Spin–orbit coupling is left out unless it's named. The interpolated bands were cut into sheets at a row of energies, for a thermal mean at 295 K, and Chambers's formula was summed over the electrons' semiclassical orbits on them, without magnetic breakdown. Except in any section on phonons, the scattering isn't calculated. Every state is assumed to have either the same mean free path λ or the same relaxation time, whose size then cancels from the weak-field Hall coefficient. In LAK, HSE06 and r²SCAN with spin–orbit coupling the sheets are the program's coarser ones, since the run with the usual ones failed. The Hall tensors for assumed scattering in LAK, HSE06 and r²SCAN with spin–orbit coupling, at 295 K, and any bands' parts of them, come instead from further runs, in which our own code summed the weak-field limit of Chambers's formula over the sheets' triangles, with no orbits. Those sheets were cut at the usual accuracy, though in r²SCAN with spin–orbit coupling without the program's optional refinement.", "definitions": "The Hall tensor R is that of E = (R B) × J, and is negative for electrons. Its mean is a third of its trace. The Hall density is 1/|eR|, from that mean, and counts the carriers only for a single round pocket. ρλ is the resistivity times an equal path, and its mean is that of the mean conductivity. The Hall mobility is the size of the mean R over the mean resistivity, so in an anisotropic metal it mixes directions. It's left out where the anisotropy is extreme, or puts it above the mobility for every choice of axes. The ballistic conductance is per area of the named plane. x lies along a, y in the plane of a and b, and z at right angles to both.", "tests": "Our tests, as shares of a Hall tensor's largest component (or of 0.5e-10 m³/C, if that is more), for assumed scattering: in the main method, finer meshes and sheets moved about 4,000 metals' tensors at 0 K by a median 0.3%, about one in 100 by over 10%, and the worst by 56%. Our own sum over the triangles stands in for the orbits where the usual sheets failed, where ρλ differs over tenfold between directions, or where the tensors at 0 and 295 K lie very far apart. In PBEsol, VASP with BoltzTraP2 repeated 131 cells of up to 8 atoms within a median 2.5% for equal paths and 5% for equal times, though a tenth were over about 20% off, and the worst 73%. The finer settings moved the mean transverse magnetoresistance at 100 T nm by a median 0.3% of itself and up to 20%, where it's over 0.001%. HSE06's k-mesh is twice as coarse as the others', and neither it nor the phonons' meshes were tested.", "lab_check": "Our Hall coefficients missed their lab check, which was fixed beforehand for equal paths. In 15 nonmagnetic compounds at room temperature, two of them silicides and none an aluminide, the main method's differed from the measured ones by a median 59%, with one sign wrong, and 5 of 14 elements' signs were wrong too. For equal times the compounds' differed by 57%, with no sign wrong. With the phonons' own scattering they differed by 39%, with no sign wrong, in the 14 that gave a value. Most of the measurements are of films or were read off figures, and three doubtful ones were left out. Other studies of three of our worst misses, which we looked for only afterwards, differ from those used by up to tenfold and lie nearer to ours, so these figures may overstate our errors up to twofold.", "doubts": ["Some of these results are doubtful; see the notes after them."], "with_the_phonons'_scattering": "Its phonons weren't calculated, so its stability is unchecked too.", "Hall_coefficient_at_295_K_for_assumed_scattering_1e-10_m3_C": {"r²SCAN": {"equal_mean_free_paths": {"field along a": 2.38, "field along c": -0.055, "mean": 1.56}, "equal_relaxation_times": {"field along a": 8.69, "field along c": -0.724, "mean": 5.55}}, "PBEsol": {"equal_mean_free_paths": {"field along a": 1.57, "field along c": 0.15, "mean": 1.1}, "equal_relaxation_times": {"field along a": 8.38, "field along c": -0.356, "mean": 5.46}}, "LAK": {"equal_mean_free_paths": {"field along a": 3.71, "field along c": -0.663, "mean": 2.25}, "equal_relaxation_times": {"field along a": 9.81, "field along c": -0.939, "mean": 6.23}}, "HSE06": {"equal_mean_free_paths": {"field along a": 2.64, "field along c": 0.231, "mean": 1.84}, "equal_relaxation_times": {"field along a": 8.27, "field along c": -0.695, "mean": 5.28}}, "r²SCAN with spin–orbit coupling": {"equal_mean_free_paths": {"field along a": 3.1, "field along c": -0.013, "mean": 2.06}, "equal_relaxation_times": {"field along a": 10.6, "field along c": 0.034, "mean": 7.05}}}, "its_mean_for_equal_paths": {"sign": "All 5 methods with a value have it positive, though they share that assumption.", "range_across_methods_1e-10_m3_C": 1.15, "as_percent_of_their_mean_size": 65.0}, "from_that_mean": {"r²SCAN": {"sign": "as of holes", "Hall_density_1e22_per_cm3": 3.99, "Hall_density_per_atom": 0.658, "Hall_mobility_for_each_nm_of_path_cm2_V_s": 0.544}, "PBEsol": {"sign": "as of holes", "Hall_density_1e22_per_cm3": 5.69, "Hall_density_per_atom": 0.94, "Hall_mobility_for_each_nm_of_path_cm2_V_s": 0.382}, "LAK": {"sign": "as of holes", "Hall_density_1e22_per_cm3": 2.77, "Hall_density_per_atom": 0.457, "Hall_mobility_for_each_nm_of_path_cm2_V_s": 0.771}, "HSE06": {"sign": "as of holes", "Hall_density_1e22_per_cm3": 3.4, "Hall_density_per_atom": 0.561, "Hall_mobility_for_each_nm_of_path_cm2_V_s": 0.637}, "r²SCAN with spin–orbit coupling": {"sign": "as of holes", "Hall_density_1e22_per_cm3": 3.03, "Hall_density_per_atom": 0.5, "Hall_mobility_for_each_nm_of_path_cm2_V_s": 0.651}}, "by_band_in_r²SCAN_for_equal_paths": {"about": "The bands near the Fermi level, upwards in energy, but for those with next to no part. Two that a screw axis sticks together on a face of the zone count as one.", "bands": [{"percent_of_the_conductivity": 0.1, "part_of_the_mean_Hall_coefficient_1e-10_m3_C": 0.09}, {"percent_of_the_conductivity": 49.5, "part_of_the_mean_Hall_coefficient_1e-10_m3_C": 14.4}, {"percent_of_the_conductivity": 47.4, "part_of_the_mean_Hall_coefficient_1e-10_m3_C": -11.7}, {"percent_of_the_conductivity": 3.0, "part_of_the_mean_Hall_coefficient_1e-10_m3_C": -1.28}]}, "magnetoresistance": {"about": "The rise of the resistivity in a field, in % and to no finer than 0.001, for equal paths. It depends only on the field times the path. A mean is over fields and currents along x, y and z. These values have no lab check.", "transverse_mean": {"r²SCAN": {"100 T nm": 3.5, "1000 T nm": 99.0}, "PBEsol": {"100 T nm": 3.4, "1000 T nm": 98.0}, "LAK": {"100 T nm": 3.6, "1000 T nm": 99.0}, "HSE06": {"100 T nm": 3.6, "1000 T nm": 98.0}, "r²SCAN with spin–orbit coupling": {"100 T nm": 4.3, "1000 T nm": 100.0}}, "longitudinal_mean": {"r²SCAN": {"100 T nm": 2.0, "1000 T nm": 32.0}, "PBEsol": {"100 T nm": 1.9, "1000 T nm": 31.0}, "LAK": {"100 T nm": 2.1, "1000 T nm": 33.0}, "HSE06": {"100 T nm": 2.1, "1000 T nm": 31.0}, "r²SCAN with spin–orbit coupling": {"100 T nm": 2.3, "1000 T nm": 33.0}}, "in_r²SCAN_at_100_T_nm": {"field along x": {"current along x": 2.2, "current along y": 3.2, "current along z": 4.3}, "field along y": {"current along x": 3.2, "current along y": 2.2, "current along z": 4.3}, "field along z": {"current along x": 3.1, "current along y": 3.1, "current along z": 1.7}}}, "Fermi_surface": {"r²SCAN": {"rho_lambda_1e-16_ohm_m2": {"along a": 37.2, "along c": 19.9, "mean": 28.8}, "mean_speed_1e5_m_s": 6.14, "ballistic_conductance_1e15_S_m2": {"(0001)": 0.337, "(10-10)": 0.222, "(11-20)": 0.229, "(10-11)": 0.278}}, "PBEsol": {"rho_lambda_1e-16_ohm_m2": {"along a": 35.1, "along c": 21.0, "mean": 28.7}, "mean_speed_1e5_m_s": 5.67, "ballistic_conductance_1e15_S_m2": {"(0001)": 0.327, "(10-10)": 0.23, "(11-20)": 0.237, "(10-11)": 0.274}}, "LAK": {"rho_lambda_1e-16_ohm_m2": {"along a": 40.3, "along c": 18.9, "mean": 29.3}, "mean_speed_1e5_m_s": 6.27, "ballistic_conductance_1e15_S_m2": {"(0001)": 0.344, "(10-10)": 0.21, "(11-20)": 0.216, "(10-11)": 0.279}}, "HSE06": {"rho_lambda_1e-16_ohm_m2": {"along a": 39.5, "along c": 18.7, "mean": 28.8}, "mean_speed_1e5_m_s": 7.1, "ballistic_conductance_1e15_S_m2": {"(0001)": 0.349, "(10-10)": 0.214, "(11-20)": 0.22, "(10-11)": 0.282}}, "r²SCAN with spin–orbit coupling": {"rho_lambda_1e-16_ohm_m2": {"along a": 41.2, "along c": 21.7, "mean": 31.7}, "mean_speed_1e5_m_s": 5.51, "ballistic_conductance_1e15_S_m2": {"(0001)": 0.306, "(10-10)": 0.2, "(11-20)": 0.206, "(10-11)": 0.253}}}, "at_0_K": {"Hall_coefficient_1e-10_m3_C": {"r²SCAN": {"equal_mean_free_paths": {"field along a": 1.81, "field along c": -0.293, "mean": 1.11}, "equal_relaxation_times": {"field along a": 8.62, "field along c": -0.719, "mean": 5.5}}}, "largest_change_of_a_component_with_finer_meshes_and_sheets_in_r²SCAN": {"equal_mean_free_paths": {"1e-10_m3_C": 0.009, "percent_of_the_largest_component": 0.5}, "equal_relaxation_times": {"1e-10_m3_C": 0.023, "percent_of_the_largest_component": 0.3}}}, "copper_calculated_likewise": {"Hall_coefficient_at_295_K_1e-10_m3_C": {"with_the_phonons'_scattering": {"r²SCAN": -0.399, "PBEsol": -0.389, "RPBE": -0.477}, "equal_mean_free_paths": {"r²SCAN": -0.357, "PBEsol": -0.358, "LAK": -0.35, "HSE06": -0.375}, "equal_relaxation_times": {"r²SCAN": -0.452, "PBEsol": -0.453, "LAK": -0.444, "HSE06": -0.472}}, "transverse_magnetoresistance_at_100_T_nm_percent": {"r²SCAN": 0.027, "PBEsol": 0.027, "LAK": 0.027, "HSE06": 0.028}}, "structure_in_r²SCAN": {"conventional_cell": {"lengths_A": [6.6466, 6.6466, 5.6107], "angles_deg": [90.0, 90.0, 120.0]}, "primitive_vectors_A": [[6.6466, 0.0, 0.0], [-3.3233, 5.7562, 0.0], [0.0, 0.0, 5.6107]], "fractional_sites": [["Ir", 0.2535, 0.0, 0.2457], ["Ir", 0.0, 0.2535, 0.2457], ["Ir", 0.7465, 0.7465, 0.2457], ["Ir", 0.2535, 0.0, 0.7543], ["Ir", 0.0, 0.2535, 0.7543], ["Ir", 0.7465, 0.7465, 0.7543], ["Sn", 0.3333, 0.6667, 0.0], ["Sn", 0.6667, 0.3333, 0.0], ["Sn", 0.5969, 0.0, 0.5], ["Sn", 0.0, 0.5969, 0.5], ["Sn", 0.4031, 0.4031, 0.5], ["B", 0.0, 0.0, 0.0], ["B", 0.0, 0.0, 0.5]]}, "notes_on_the_results": {"doubts": ["In r²SCAN its bands' parts of the mean Hall coefficient for equal paths nearly cancel, so unequal scattering could change even its sign."]}, "run_times": ["r²SCAN relaxation of the crystal, with a search for lower electronic states, in our DFT code (13 atoms): 633 s on 32 vCPUs (Intel Xeon).", "r²SCAN Fermi sheets at 295 K, with their orbits in a magnetic field, in our DFT code (13 atoms): 472 s on 16 vCPUs (AMD EPYC 9755).", "r²SCAN Fermi sheets at 0 K, with their orbits in a magnetic field, in our DFT code, 2 runs (13 atoms): 23 to 194 s each on 16 vCPUs (AMD EPYC 9R45, Intel Xeon).", "PBEsol Fermi sheets at 295 K, with their orbits in a magnetic field, in our DFT code (13 atoms): 174 s on 16 vCPUs (Intel Xeon).", "LAK Fermi sheets at 295 K, with their orbits in a magnetic field, in our DFT code, in which at least one calculation stopped for want of memory: 179 s on 16 vCPUs (AMD EPYC 9755).", "LAK Fermi sheets at 295 K, with their orbits in a magnetic field, in our DFT code (13 atoms): 86 s on 16 vCPUs (AMD EPYC 9755).", "HSE06 Fermi sheets at 295 K, with their orbits in a magnetic field, in our DFT code, in which at least one calculation stopped for want of memory: 301 s on 16 vCPUs (Intel Xeon).", "HSE06 Fermi sheets at 295 K, with their orbits in a magnetic field, in our DFT code (13 atoms): 101 s on 16 vCPUs (Intel Xeon).", "r²SCAN with spin–orbit coupling Fermi sheets at 295 K, with their orbits in a magnetic field, in our DFT code, in which at least one calculation stopped for want of memory: 528 s on 16 vCPUs (AMD EPYC 9755).", "r²SCAN with spin–orbit coupling Fermi sheets at 295 K, with their orbits in a magnetic field, in our DFT code (13 atoms): 194 s on 16 vCPUs (Intel Xeon).", "LAK Fermi sheets at 295 K, for the sum over their triangles, in our DFT code, 2 runs (13 atoms): 144 to 292 s each on 16 vCPUs (AMD EPYC, Intel Xeon).", "HSE06 Fermi sheets at 295 K, for the sum over their triangles, in our DFT code, 2 runs (13 atoms): 324 to 818 s each on 16 vCPUs (Intel Xeon).", "r²SCAN with spin–orbit coupling Fermi sheets at 295 K, for the sum over their triangles, in our DFT code, in which at least one calculation stopped for want of memory: 811 s on 16 vCPUs (Intel Xeon).", "r²SCAN with spin–orbit coupling Fermi sheets at 295 K, for the sum over their triangles, in our DFT code (13 atoms): 113 s on 32 vCPUs (AMD EPYC)."]}